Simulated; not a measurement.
{"formula": "Ba(N3)Cl", "space_group": "P2_1/m", "property": "electric field gradients and quadrupole couplings", "method": {"name": "r²SCAN", "program": "dft", "known_error": "In our tests on 74 crystals, 83 quadrupole couplings of various elements lay typically 10% from the measured ones, and within 25% four times in five, though small ones can be far off."}, "notes": ["The gradients are for atoms at rest. Vzz is the tensor's principal value of largest size. A coupling is the size of eQVzz/h, for the isotope's tabulated quadrupole moment Q (Stone, IAEA, INDC(NDS)-0833, 2021). A site's number counts its element's sites in the structure's order.", "The remaining notes are on the crystal's structure and ground state.", "r²SCAN makes azides too stable beside N₂. So an azide can seem stable though the real one would release energy by giving off N₂.", "The gap in r²SCAN is typically 20 to 30% too narrow, by our tests."], "caution": "Some of these results are doubtful; see the notes after them.", "structure": {"cell": {"a": 5.6, "b": 4.519, "c": 7.838, "beta": 101.45}, "sites": [["Ba", "2e", 0.1842, 0.25, 0.2625], ["N", "2e", 0.1388, 0.25, 0.8788], ["N", "2e", 0.3457, 0.25, 0.8669], ["N", "2e", 0.5507, 0.25, 0.8572], ["Cl", "2e", 0.7373, 0.25, 0.4467]], "relaxed_in": "r²SCAN", "starting_structure": "a calculated one from the Materials Project"}, "values": {"sites": {"Ba": {"Vzz_1e21_V_per_m2": -2.15, "asymmetry": 0.32, "isotope": "137Ba", "quadrupole_coupling_size_MHz": 12.2, "highest_NQR_line_MHz": 6.23}, "N1": {"Vzz_1e21_V_per_m2": 4.84, "asymmetry": 0.14, "isotope": "14N", "quadrupole_coupling_size_MHz": 2.39, "highest_NQR_line_MHz": 1.88}, "N2": {"Vzz_1e21_V_per_m2": -1.33, "asymmetry": 0.29, "isotope": "14N", "quadrupole_coupling_size_MHz": 0.657, "highest_NQR_line_MHz": 0.54}, "N3": {"Vzz_1e21_V_per_m2": 3.46, "asymmetry": 0.05, "isotope": "14N", "quadrupole_coupling_size_MHz": 1.71, "highest_NQR_line_MHz": 1.31}, "Cl": {"Vzz_1e21_V_per_m2": -0.99, "asymmetry": 0.92, "Vzz_axis": "along b", "isotope": "35Cl", "quadrupole_coupling_size_MHz": 1.95, "highest_NQR_line_MHz": 1.1}}}, "ground_state": {"method": "r²SCAN", "program": "dft", "energy_above_hull_meV_per_atom": 20, "magnetic_order": "none"}, "notes_on_the_results": {"notes": ["By Löwdin's projections, Cl's p orbital along the axis of Vzz holds 1.85 electrons, and the two across it 1.83 each on average. These counts move charge from anions to cations, so they compare only between sites with like neighbours, and to about 0.03 electron. In our tests an imbalance of under 0.2 electron followed the gradient poorly.", "Where the asymmetry is near 1, Vzz's sign and axis say little."]}, "run_times": {"this_property": ["r²SCAN single point with electric field gradients (10 atoms, 192 k-points): 16 s on 4 vCPUs (AMD EPYC).", "r²SCAN single point (10 atoms, 192 k-points): 19 s on 4 vCPUs (AMD EPYC).", "Together these used 2.3 vCPU-minutes."]}}